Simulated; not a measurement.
{"material": "amorphous SiO₂/largely crystalline HfO₂ with an oxide layer of 50% Li and 50% Ta", "family": "dipole layers between amorphous silica and largely crystalline hafnia", "design": {"dopant": "Li", "codopant": "Ta", "share": 50}, "added_cations_1e14_per_cm2": {"Li": 3.63, "Ta": 3.63}, "method": "Learned potentials made this structure. NEP89 quenched the two films, and PET-MAD relaxed them, and then, with every mass set to 25 u, melted the middle of the stack at 5000 K, held it at 3200 K for 4.5 ps, cooled it to 1400 K in 9 ps and then to 100 K, and relaxed it. r²SCAN at 500 eV (PAW, Γ point, dipole correction) then relaxed it for up to 12 steps, towards 0.12 eV/Å. Atoms tagged 0 stayed where the potentials put them, and those tagged 2 moved as one body. The undoped stacks' and crystalline oxides' values were calculated beforehand in the DFT code, with the same PAW files. A threshold shift is the vacuum step of a blank, which is the same stack with a layer of HfO₂, less this stack's.", "check_against_measurements": "This method missed its check: for six elements, differences between mean shifts were 0.32 V off, where 0.25 was allowed and predicting no change gives 0.44. That supports a large change's direction, and not its size. The other quantities are unchecked. No measured shift was compared for Li.", "limits": "There is no silicon channel, gate metal or fixed charge, and the layer was put at the interface by hand. The potentials have no explicit long-range electrostatics. PET-MAD's energies favour large dipoles more than r²SCAN's do, so it probably exaggerates differences between layers. The slab's free faces can set its gap. The melt's height is fixed by an assumed volume for each oxide, which the added thickness mostly repeats.", "note": "This is one small glass. Its step scatters from glass to glass by 0.6 to 1.2 V, depending on the layer, so only the mean of many is a prediction. A state's shares are as the DFT code divides it among the atoms, and another division would give other shares.", "zero_of_the_shifts": "The blank only adds HfO₂ to HfO₂, which should shift nothing, yet its vacuum step lies 0.26 ± 0.05 V from that of the stack with no layer, for an unknown cause. So the zero of these shifts is unsure by about that much, and those from the blank were mostly more negative than the measured ones.", "threshold_shift_of_all_cells_V": {"mean": -0.584, "standard_error": 0.069, "cells": 128, "mean_from_the_stack_with_no_layer": -0.319}, "r2SCAN": {"vacuum_step_hafnia_less_silica_eV": -0.83, "slab_gap_eV": 4.278, "highest_filled_state_shares": {"O": 0.94, "Si": 0.0, "Hf": 0.03, "Ta": 0.01, "Li": 0.01}, "lowest_empty_state_shares": {"O": 0.35, "Si": 0.02, "Hf": 0.08, "Ta": 0.55, "Li": 0.0}, "threshold_shift_V": -0.46, "largest_force_left_eV_per_angstrom": 1.036, "dopants": {"Li": {"effective_coordination_number": 3.08, "oxygen_bond_angstrom": 1.965, "share_of_its_oxygens_on_Si": 0.27, "share_of_its_oxygens_on_Hf": 0.55}, "Ta": {"effective_coordination_number": 4.86, "oxygen_bond_angstrom": 1.932, "share_of_its_oxygens_on_Si": 0.35, "share_of_its_oxygens_on_Hf": 0.6}}, "Si_O_Si_bridges": 44, "oxygens_on_one_Si": 9, "O_O_bonds": 0}, "structure_from_the_learned_potentials": {"cell_angstrom": [10.5, 10.5, 28.0], "elements": "O O O Si O Si Si Si Si O O O Si O O Si O O Si O Si O O Si O Si O Si O Si O O O O O Si O O Si O Si O O O O O O Si O O O O O O O Si O Si Si Si Si O Si O O O O O Si O O O O Hf O Hf Hf O O O O O O O O O Hf Hf O O O Hf O Hf O O O O Hf O Hf O O O Hf O Hf Hf O O O O Hf Hf Hf O Hf Hf O Hf O O O Hf Hf Hf O O O Hf O Hf O O O O O O O O Hf O O O Ta O O O Li O Ta O O Ta O Ta Li Li O O O O Li O", "tags": "10100111100101111100001100001000111111010101001000010001111010110101010022122122122221112121112222212211211121221221111211112212122111212111122211111111111111111111", "positions_angstrom": [[3.256, 5.696, 9.793], [8.64, 5.703, 7.362], [1.977, 9.744, 8.923], [5.654, 4.928, 6.552], [6.681, 10.021, 8.662], [5.348, 0.326, 8.407], [0.821, 6.409, 12.293], [3.506, 7.088, 10.968], [1.892, 5.026, 9.099], [6.353, 4.644, 7.998], [8.553, 8.902, 7.244], [1.398, 2.347, 12.186], [1.719, 0.686, 8.343], [5.971, 2.877, 11.078], [7.626, 6.307, 11.654], [8.172, 10.021, 11.404], [4.744, 0.842, 9.807], [9.283, 9.597, 12.465], [2.967, 1.622, 5.774], [2.766, 3.223, 5.463], [8.082, 9.222, 8.741], [2.188, 3.916, 7.832], [7.545, 7.741, 9.385], [1.831, 2.714, 10.69], [8.873, 7.211, 5.215], [7.969, 4.474, 8.209], [9.904, 9.843, 5.203], [2.728, 4.519, 6.416], [10.078, 5.605, 11.611], [0.227, 0.651, 5.744], [0.451, 7.987, 6.584], [4.494, 1.259, 5.28], [6.552, 2.37, 13.602], [8.918, 9.924, 9.925], [8.37, 4.568, 9.743], [3.252, 8.827, 8.617], [1.396, 1.606, 9.617], [3.762, 8.409, 10.058], [8.563, 2.838, 5.821], [3.449, 2.907, 10.687], [8.208, 5.837, 5.791], [8.257, 3.745, 12.156], [2.876, 1.287, 7.368], [2.921, 4.55, 15.715], [8.455, 3.114, 7.435], [5.592, 3.574, 5.687], [1.781, 7.059, 11.171], [9.53, 8.482, 6.03], [0.432, 0.506, 7.359], [6.58, 5.996, 5.744], [1.726, 0.815, 5.082], [3.742, 7.591, 12.582], [4.114, 5.325, 6.678], [0.811, 6.047, 8.37], [7.326, 1.817, 5.406], [6.763, 7.452, 10.813], [4.454, 1.109, 12.417], [4.652, 1.884, 11.021], [3.182, 8.477, 13.829], [1.43, 6.865, 7.118], [7.192, 2.519, 12.127], [1.761, 5.754, 5.967], [8.62, 5.078, 11.266], [1.184, 4.111, 10.22], [8.563, 4.352, 5.135], [5.305, 6.693, 10.795], [5.712, 1.647, 7.519], [4.365, 9.682, 7.799], [5.797, 2.002, 5.948], [6.926, 8.943, 11.53], [2.737, 7.598, 7.749], [9.898, 2.016, 5.44], [8.402, 2.864, 21.105], [9.875, 9.862, 22.49], [4.562, 8.087, 19.144], [9.877, 2.863, 22.49], [2.038, 8.112, 21.386], [9.915, 8.175, 18.425], [0.671, 4.611, 22.857], [3.151, 6.362, 21.102], [1.678, 5.484, 13.283], [5.872, 6.364, 20.908], [8.73, 1.114, 22.918], [3.479, 4.613, 22.916], [8.4, 6.366, 21.106], [5.068, 7.345, 16.83], [5.796, 3.0, 18.829], [3.268, 8.185, 17.612], [0.67, 8.113, 22.86], [7.105, 8.122, 19.367], [5.871, 9.863, 20.909], [5.98, 9.692, 18.79], [4.707, 4.881, 18.539], [0.57, 6.369, 18.657], [0.624, 2.862, 20.902], [5.919, 1.112, 22.865], [3.153, 2.863, 21.101], [8.73, 8.115, 22.918], [4.625, 2.862, 22.492], [6.71, 1.097, 19.162], [7.288, 1.114, 21.394], [3.478, 1.114, 22.915], [4.042, 2.448, 18.103], [6.781, 10.354, 14.612], [7.29, 4.614, 21.392], [1.924, 9.49, 13.46], [5.958, 6.505, 18.724], [0.596, 9.908, 18.818], [0.622, 9.862, 20.903], [7.097, 4.608, 19.27], [0.622, 6.363, 20.903], [8.731, 4.615, 22.917], [8.865, 7.792, 16.697], [7.286, 8.114, 21.395], [2.04, 4.611, 21.386], [1.93, 9.804, 17.226], [1.532, 5.804, 15.247], [3.033, 1.067, 16.975], [9.412, 2.84, 17.147], [4.622, 9.862, 22.493], [1.854, 8.107, 19.247], [7.258, 9.324, 17.14], [9.806, 4.736, 18.671], [3.018, 4.268, 17.662], [2.039, 1.113, 21.386], [9.876, 6.363, 22.489], [7.547, 7.585, 15.065], [5.92, 4.612, 22.862], [9.793, 0.887, 18.706], [4.623, 6.361, 22.492], [5.874, 2.862, 20.908], [6.077, 8.691, 15.632], [6.877, 3.074, 17.208], [2.654, 7.579, 15.104], [3.478, 8.113, 22.914], [2.268, 6.324, 17.449], [0.67, 1.114, 22.857], [10.267, 0.909, 14.094], [1.759, 4.56, 19.243], [1.833, 1.052, 19.253], [0.283, 2.714, 18.7], [3.15, 9.863, 21.102], [8.399, 9.864, 21.105], [5.918, 8.113, 22.867], [5.372, 0.924, 14.155], [7.748, 1.068, 11.645], [9.973, 9.083, 15.534], [8.272, 4.698, 15.537], [9.153, 3.103, 15.229], [2.324, 1.349, 15.083], [1.08, 2.202, 14.053], [4.43, 9.415, 14.387], [0.14, 7.484, 13.355], [0.048, 9.375, 13.829], [1.672, 2.694, 17.284], [8.258, 4.401, 17.34], [5.035, 4.963, 9.867], [8.225, 1.331, 17.697], [4.693, 1.532, 15.702], [10.393, 6.386, 16.524], [0.399, 3.723, 14.783], [4.493, 9.995, 17.386], [7.764, 5.926, 14.286], [7.642, 6.339, 17.524]]}, "structure_after_r2SCAN": {"cell_angstrom": [10.5, 10.5, 28.0], "elements": "O O O Si O Si Si Si Si O O O Si O O Si O O Si O Si O O Si O Si O Si O Si O O O O O Si O O Si O Si O O O O O O Si O O O O O O O Si O Si Si Si Si O Si O O O O O Si O O O O Hf O Hf Hf O O O O O O O O O Hf Hf O O O Hf O Hf O O O O Hf O Hf O O O Hf O Hf Hf O O O O Hf Hf Hf O Hf Hf O Hf O O O Hf Hf Hf O O O Hf O Hf O O O O O O O O Hf O O O Ta O O O Li O Ta O O Ta O Ta Li Li O O O O Li O", "tags": "10100111100101111100001100001000111111010101001000010001111010110101010022122122122221112121112222212211211121221221111211112212122111212111122211111111111111111111", "positions_angstrom": [[3.345, 5.604, 9.685], [8.64, 5.703, 7.362], [2.013, 9.745, 8.906], [5.654, 4.928, 6.552], [6.681, 10.021, 8.662], [5.347, 0.306, 8.37], [0.82, 6.367, 12.015], [3.583, 6.964, 10.774], [1.895, 4.993, 9.097], [6.353, 4.644, 7.998], [8.553, 8.902, 7.244], [1.662, 2.262, 12.326], [1.719, 0.686, 8.343], [6.0, 2.802, 11.074], [7.635, 6.244, 11.578], [8.301, 10.01, 11.436], [4.707, 0.798, 9.744], [9.468, 9.853, 12.536], [2.967, 1.622, 5.774], [2.766, 3.223, 5.463], [8.082, 9.222, 8.741], [2.188, 3.916, 7.832], [7.6, 7.717, 9.308], [1.918, 2.656, 10.763], [8.873, 7.211, 5.215], [7.969, 4.474, 8.209], [9.904, 9.843, 5.203], [2.728, 4.519, 6.416], [10.069, 5.516, 11.422], [0.227, 0.651, 5.744], [0.451, 7.987, 6.584], [4.494, 1.259, 5.28], [6.546, 2.128, 13.61], [8.972, 9.875, 9.92], [8.331, 4.437, 9.741], [3.283, 8.832, 8.585], [1.425, 1.573, 9.666], [3.82, 8.382, 10.004], [8.563, 2.838, 5.821], [3.523, 2.862, 10.681], [8.208, 5.837, 5.791], [8.172, 3.739, 12.217], [2.876, 1.287, 7.368], [3.173, 3.598, 15.027], [8.455, 3.114, 7.435], [5.592, 3.574, 5.687], [1.823, 6.984, 10.915], [9.53, 8.482, 6.03], [0.432, 0.506, 7.359], [6.58, 5.996, 5.744], [1.726, 0.815, 5.082], [3.85, 7.196, 12.405], [4.114, 5.325, 6.678], [0.811, 6.047, 8.37], [7.326, 1.817, 5.406], [6.846, 7.41, 10.729], [4.559, 0.914, 12.321], [4.698, 1.797, 11.001], [3.396, 8.05, 13.703], [1.43, 6.865, 7.118], [7.177, 2.426, 12.155], [1.761, 5.754, 5.967], [8.589, 4.996, 11.237], [1.272, 4.056, 10.259], [8.563, 4.352, 5.135], [5.406, 6.659, 10.564], [5.712, 1.647, 7.519], [4.382, 9.667, 7.727], [5.797, 2.002, 5.948], [7.11, 8.854, 11.525], [2.737, 7.598, 7.749], [9.898, 2.016, 5.44], [8.836, 2.029, 20.572], [10.31, 9.028, 21.956], [4.993, 7.137, 18.61], [10.311, 2.028, 21.956], [2.472, 7.278, 20.853], [10.286, 7.367, 18.066], [1.105, 3.776, 22.324], [3.585, 5.528, 20.569], [1.67, 5.383, 12.952], [6.306, 5.53, 20.375], [9.164, 0.28, 22.385], [3.913, 3.778, 22.383], [8.834, 5.531, 20.572], [5.519, 6.806, 16.2], [6.192, 2.142, 18.26], [3.676, 7.428, 17.052], [1.105, 7.279, 22.327], [7.556, 7.307, 18.816], [6.305, 9.028, 20.375], [6.391, 8.874, 18.316], [5.216, 4.095, 17.665], [0.988, 5.596, 18.176], [1.059, 2.027, 20.368], [6.353, 0.278, 22.332], [3.587, 2.029, 20.568], [9.165, 7.28, 22.385], [5.059, 2.027, 21.959], [7.135, 0.282, 18.657], [7.722, 0.28, 20.86], [3.912, 0.279, 22.382], [4.26, 1.773, 17.915], [6.931, 9.943, 14.097], [7.724, 3.779, 20.858], [2.171, 9.083, 13.422], [6.373, 5.69, 18.199], [0.966, 9.079, 18.277], [1.056, 9.027, 20.369], [7.485, 3.769, 18.752], [1.057, 5.529, 20.37], [9.166, 3.781, 22.384], [9.198, 7.109, 16.311], [7.72, 7.28, 20.862], [2.474, 3.777, 20.853], [2.283, 9.032, 16.701], [1.831, 5.156, 14.88], [3.472, 0.278, 16.74], [9.82, 2.012, 16.706], [5.056, 9.028, 21.959], [2.282, 7.292, 18.7], [7.622, 8.712, 16.636], [10.258, 3.965, 18.147], [3.431, 3.483, 17.074], [2.473, 0.279, 20.852], [10.31, 5.529, 21.956], [7.997, 6.959, 14.602], [6.354, 3.778, 22.329], [10.213, 0.089, 18.264], [5.057, 5.527, 21.959], [6.308, 2.028, 20.374], [6.545, 8.149, 15.049], [7.332, 2.262, 16.698], [2.996, 7.003, 14.902], [3.912, 7.278, 22.381], [2.683, 5.453, 16.915], [1.104, 0.279, 22.324], [11.126, 0.705, 14.313], [2.211, 3.697, 18.685], [2.256, 0.263, 18.679], [0.714, 1.895, 18.172], [3.584, 9.029, 20.569], [8.833, 9.029, 20.572], [6.352, 7.278, 22.334], [5.455, 0.553, 14.101], [7.82, 1.058, 11.567], [10.196, 8.714, 15.403], [8.694, 3.906, 15.095], [9.675, 2.272, 14.791], [3.347, 0.801, 14.688], [1.907, 2.063, 14.218], [4.671, 8.933, 14.236], [0.136, 7.503, 12.953], [0.292, 9.246, 13.748], [2.011, 1.873, 16.581], [8.674, 3.591, 16.875], [5.148, 4.912, 9.754], [8.634, 0.446, 17.185], [5.39, 0.76, 15.928], [10.781, 5.827, 16.076], [0.744, 3.468, 14.673], [4.731, 9.24, 17.264], [7.895, 5.136, 14.063], [8.047, 5.552, 17.001]]}, "run_times": ["melt and quench of 2 cells with the learned potential PET-MAD, 64 runs (164 atoms): 1,994 to 6,087 s each on 4 vCPUs (AMD EPYC, Intel Xeon).", "r²SCAN relaxation, 128 runs (164 atoms): 133 to 857 s each on 16 vCPUs (AMD EPYC, Intel Xeon).", "HSE06 single point, 4 runs (164 atoms): 592 to 781 s each on 16 vCPUs (AMD EPYC, Intel Xeon)."]}